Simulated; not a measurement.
{"what": "The passage of one Al atom through monolayer 1H-MoS₂ with Nb in place of one Mo.", "series": ["Metals through monolayer 1H-MoS₂ with Nb in place of one Mo (the metal changes)", "Al through openings in monolayer 1H-MoS₂ (the opening changes)"], "method": "Plane-wave PAW DFT in our DFT code, with a smooth cutoff about 450 eV, Gaussian smearing of 0.01 eV, a dipole correction and a search for lower electronic states at each minimum and top. Structures, and every value that names no other method, are from r²SCAN+rVV10 on Γ alone, at its own lattice constant. The values of HSE06+rVV10, rev-vdW-DF2, RPBE are single points at those structures, and not their own minima or saddles. HSE06's rVV10 has our DFT code's own fitted damping. RPBE has no dispersion. Each value under energies includes the change that r²SCAN+rVV10 gave on a Γ-centred 3×3 k-mesh. The periodic cell is neutral, with one guest, and the sheet free-standing, with no substrate, metal film or field. Energies are static, with no zero-point or thermal terms, and with collinear spin and no spin–orbit coupling.", "search": "The learned potential PET-MAD-S 1.6 proposed the structures: it dropped the atom on up to ten spots of each face (or of one, where they're alike) and put it at 16 random places in the sheet, all within 2.4 Å of the defect's middle, and relaxed 11 ways through, of which 3 had their minima relaxed in DFT. The minima and tops given here were then relaxed in r²SCAN+rVV10, with every atom free and the cell fixed, the tops by a climbing elastic band. The atom was also dropped into the widest channel in r²SCAN+rVV10 itself. The path is the lowest over all those hops, which may be joined through copies by symmetry. Hops that looked far lower than the highest weren't climbed. No path was tried on which the atom stays behind in place of one of the sheet's, so a lower route may exist. The landings and the path were chosen on the coarser k-mesh. In choosing the deepest minimum, one more within 0.15 eV of the lowest was also compared on the finer one.", "lab_check": "The barriers are unchecked, as we found no measured one for a metal's passage through a known opening. Against related measurements, mostly on supported sheets or bulk crystals, r²SCAN+rVV10 missed two of our marks. Taking a top under the free atom's energy plus 0.3 eV as passable, it gave 4 of 5 reported outcomes (3 of them inferred with DFT's help), but not the only one that was blocked, Au at bilayer silica. For K on graphene it gave a binding 46% (0.46 eV) stronger, and a height just over 7% lower, than those on graphite, against marks of 25% and 7%. It met our marks on 6 bond lengths in graphene's holes (1.2% off on average; 4 are EXAFS fits of N-doped carbon powders) and on adatoms' sites and magnetism (5 of 6 right, but not Co's site).", "known_errors": "The search can miss a lower path or minimum. A second one, with other random starts and twice the effort, moved 5 of 58 random cases' barriers by over 0.1 eV: one down by 0.4 eV (53%), and four up by 8 to 14%. Another learned potential led DFT to a barrier over 0.1 eV lower in 2 of 27 (by 4 to 5%), and to such a deeper minimum in 1 of 28 (by 7% of its binding). Cells about twice as large moved 10 barriers by 0.05 eV on average (1.5% of their mean, but 45% of the smallest), and their binding energies by up to 7%, though the cases that depend most on the k-mesh weren't among them. In 4 cases VASP, on the same structures, differed by up to 0.02 eV in the barrier (at most 8%) and up to 0.13 eV in the binding energy (29% of that one).", "definitions": "A minimum counts if the guest has pulled none of the sheet's atoms from its place and lies within 3.2 Å of the defect's axis, or else only where no other was found. A landing is the lowest such one that an atom dropped from that side relaxed into, which can lie within the sheet, or at which the proposed paths stopped at over 2.1 Å from the middle on that side, if the way from there has the same top. A barrier is the path's top over that landing, so it leaves out the energy to get away again afterwards. The binding energy is the free atom's and the empty sheet's, less that of the deepest minimum that counts, which needn't lie on the path. A height is over the sheet's middle plane, as that lies about the atom. The solid metal is fcc Al.", "empty_sheet": {"cell": "Mo26S54Nb1", "unstrained_lattice_constant_A": 3.172, "faces_are_alike": true, "widest_straight_channel_radius_to_the_nuclei_A": 1.82, "cell_moment_muB": {"r²SCAN+rVV10": 1.0, "HSE06+rVV10": 1.0, "rev-vdW-DF2": 1.0, "RPBE": 1.0}, "highest_filled_and_lowest_empty_level_from_the_upper_vacuum_eV": {"r²SCAN+rVV10": [-6.12, -5.98], "HSE06+rVV10": [-6.37, -6.03]}, "about": "This is the lowest form that was found from starts near the plain cut. One whose atoms have hopped to other sites could be lower.", "largest_move_as_the_opening_relaxed_A": 0.05}, "free_atom_moment_muB": {"r²SCAN+rVV10": 1.0, "HSE06+rVV10": 1.0, "rev-vdW-DF2": 1.0, "RPBE": 1.0}, "energies": {"barrier_from_above_eV": {"r²SCAN+rVV10": 4.96, "HSE06+rVV10": 4.72, "rev-vdW-DF2": 5.19, "RPBE": 5.21}, "binding_energy_eV": {"r²SCAN+rVV10": 3.51, "HSE06+rVV10": 3.72, "rev-vdW-DF2": 3.45, "RPBE": 3.0}, "top_over_the_free_atom_eV": {"r²SCAN+rVV10": 1.45, "HSE06+rVV10": 1.0, "rev-vdW-DF2": 1.74, "RPBE": 2.21}, "deepest_minimum_over_the_solid_metal_eV": {"r²SCAN+rVV10": 0.23}, "top_over_the_solid_metal_eV": {"r²SCAN+rVV10": 5.19}, "deepest_minimum_over_an_adatom_on_the_perfect_sheet_eV": {"r²SCAN+rVV10": -1.93, "HSE06+rVV10": -2.04, "rev-vdW-DF2": -1.95, "RPBE": -2.01}, "top_over_an_adatom_on_the_perfect_sheet_eV": {"r²SCAN+rVV10": 3.03, "HSE06+rVV10": 2.68, "rev-vdW-DF2": 3.23, "RPBE": 3.2}}, "agreement": {"barrier_from_above": "The 4 functionals span 0.49 eV (10% of r²SCAN+rVV10's value), and agree on the sign.", "binding_energy": "The 4 functionals span 0.72 eV (21% of r²SCAN+rVV10's value), and agree on the sign.", "top_over_the_free_atom": "The 4 functionals span 1.21 eV (83% of r²SCAN+rVV10's value), and agree on the sign."}, "rates": {"about": "log₁₀ of the passages a second of an atom at the upper landing, by Arrhenius's law with an assumed, and not calculated, attempt frequency of 10¹³ per second. It leaves out getting away on the far side, and the atom's leaving by easier ways.", "at_100_C": {"r²SCAN+rVV10": -54.0, "HSE06+rVV10": -50.7, "rev-vdW-DF2": -57.1, "RPBE": -57.4, "spread_in_decades": 6.6}, "at_400_C": {"r²SCAN+rVV10": -24.1, "HSE06+rVV10": -22.3, "rev-vdW-DF2": -25.9, "RPBE": -26.0, "spread_in_decades": 3.7}}, "landing_from_above": {"height_A": 3.28, "nearest_neighbours_A": {"S": [2.55, 2.55, 2.55], "Nb": [3.28]}, "guest_hirshfeld_moment_muB": 0.0, "guest_bader_charge_e": 1.02, "largest_move_of_a_sheet_atom_A": 0.05, "cell_moment_muB": {"r²SCAN+rVV10": 0.0, "HSE06+rVV10": 0.0, "rev-vdW-DF2": 0.0, "RPBE": 0.0}, "highest_filled_and_lowest_empty_level_from_the_upper_vacuum_eV": {"r²SCAN+rVV10": [-5.85, -4.23], "HSE06+rVV10": [-6.14, -4.1]}}, "top_of_the_path": {"height_A": 0.55, "nearest_neighbours_A": {"S": [2.12, 2.26, 2.29], "Mo": [2.42, 2.48, 2.81]}, "guest_hirshfeld_moment_muB": 0.07, "guest_bader_charge_e": 2.19, "sheet_bonds_opened": ["Mo–Nb from 3.20 to 4.37 Å", "Mo–S from 2.40 to 4.26 Å", "Mo–S from 2.40 to 3.31 Å"], "sheet_bonds_made": ["Mo–S from 3.96 to 2.58 Å"], "largest_move_of_a_sheet_atom_A": 1.31, "cell_moment_muB": {"r²SCAN+rVV10": 0.0, "HSE06+rVV10": 0.0, "rev-vdW-DF2": 0.0, "RPBE": 0.0}, "highest_filled_and_lowest_empty_level_from_the_upper_vacuum_eV": {"r²SCAN+rVV10": [-5.59, -5.05], "HSE06+rVV10": [-5.9, -4.89]}, "energy_of_bending_the_sheet_alone_eV": 6.41}, "path": {"about": "From above to below, in r²SCAN+rVV10, without the finer mesh. Energies count from the landing from above, and the images' include the smearing's entropy.", "steps": [{"minimum_eV": 0.0, "height_A": 3.28, "nearest_neighbours_A": {"S": [2.55, 2.55, 2.55], "Nb": [3.28]}}, {"hop": "not climbed, as it looked far lower than the highest"}, {"minimum_eV": 0.13, "height_A": 3.29, "nearest_neighbours_A": {"S": [2.52, 2.56, 2.57]}}, {"hop": "climbed", "top_eV": 4.92, "images_height_A": [3.29, 2.0, 2.28, 1.97, 3.23, 2.04, 1.43, 0.55, -0.0], "images_eV": [0.13, 2.01, 1.83, 2.06, 0.16, 2.16, 3.25, 4.96, 4.37], "images_cell_moment_muB": [0, 0, 0, 0, 0, 0, 0, 0, 0], "its_dips_relaxed": [{"minimum_eV": 1.82, "height_A": 2.28, "nearest_neighbours_A": {"S": [2.04], "Mo": [2.79, 2.79]}}, {"minimum_eV": 0.13, "height_A": 3.29, "nearest_neighbours_A": {"S": [2.52, 2.56, 2.57]}}]}, {"minimum_eV": 4.37, "height_A": -0.0, "nearest_neighbours_A": {"S": [2.21, 2.21], "Mo": [2.4, 2.51, 2.75], "Nb": [3.0]}}, {"hop": "climbed", "top_eV": 4.92, "images_height_A": [-0.0, -0.55, -1.05, -1.44, -1.91, -1.97, -1.98, -2.53, -3.29], "images_eV": [4.37, 4.96, 3.7, 3.25, 2.45, 2.05, 2.04, 2.03, 0.13], "images_cell_moment_muB": [0, 0, 0, 0, 0, 0, 0, 0, 0]}, {"minimum_eV": 0.13, "height_A": -3.29, "nearest_neighbours_A": {"S": [2.52, 2.56, 2.57]}}, {"hop": "not climbed, as it looked far lower than the highest"}, {"minimum_eV": 0.0, "height_A": -3.28, "nearest_neighbours_A": {"S": [2.55, 2.55, 2.55], "Nb": [3.28]}}], "crosses_this_far_from_the_axis_A": 3.0, "higher_paths_tops_eV": [5.17, 5.33]}, "structures": {"about": "Cartesian positions in Å, from r²SCAN+rVV10, of the guest and of 24 of the sheet's atoms about its way.", "cell": [[14.276, 8.242, 0.0], [-14.276, 8.242, 0.0], [0.0, 0.0, 17.0]], "empty": ["Mo 3.20 -0.01 0.00", "S -3.17 1.83 1.55", "S -3.17 1.83 -1.55", "Nb 0.00 0.00 0.00", "S 1.63 -0.94 1.56", "S 1.63 -0.94 -1.56", "Mo -1.59 2.78 0.00", "S 0.00 1.88 1.56", "S 0.00 1.88 -1.56", "Mo 1.59 2.78 0.00", "Mo -3.18 -5.50 0.00", "Mo 0.00 -5.49 0.00", "Mo -1.61 -2.77 0.00", "S 0.00 -3.66 1.55", "S 0.00 -3.66 -1.55", "Mo 1.61 -2.77 0.00", "Mo -4.78 -2.76 0.00", "S -3.19 -3.68 1.55", "S -3.19 -3.68 -1.55", "S -4.78 -0.92 1.55", "S -4.78 -0.92 -1.55", "Mo -3.20 -0.01 0.00", "S -1.63 -0.94 1.56", "S -1.63 -0.94 -1.56"], "landing_from_above": ["Al 0.00 0.00 3.31", "Mo 3.20 0.01 0.01", "S -3.20 1.85 1.57", "S -3.17 1.83 -1.55", "Nb 0.00 0.00 0.02", "S 1.65 -0.95 1.61", "S 1.61 -0.93 -1.55", "Mo -1.61 2.76 0.01", "S 0.00 1.90 1.61", "S 0.00 1.86 -1.55", "Mo 1.61 2.76 0.01", "Mo -3.18 -5.50 -0.01", "Mo 0.00 -5.51 0.00", "Mo -1.59 -2.78 0.01", "S 0.00 -3.69 1.57", "S 0.00 -3.67 -1.55", "Mo 1.59 -2.78 0.01", "Mo -4.76 -2.75 0.00", "S -3.19 -3.68 1.56", "S -3.17 -3.67 -1.56", "S -4.78 -0.92 1.56", "S -4.76 -0.91 -1.56", "Mo -3.20 0.01 0.01", "S -1.65 -0.95 1.61", "S -1.61 -0.93 -1.55"], "top_of_the_path": ["Al -2.24 -1.96 0.63", "Mo 3.15 -0.02 0.03", "S -3.24 2.06 1.63", "S -3.20 1.93 -1.53", "Nb -0.01 0.09 0.16", "S 1.59 -1.00 1.61", "S 1.52 -0.92 -1.51", "Mo -1.63 2.84 0.03", "S -0.01 2.01 1.63", "S -0.05 1.86 -1.51", "Mo 1.56 2.78 0.02", "Mo -3.44 -5.57 -0.06", "Mo 0.40 -5.69 -0.09", "Mo -1.40 -4.02 -0.31", "S 0.18 -3.89 1.47", "S 0.37 -3.83 -1.80", "Mo 1.67 -2.83 -0.05", "Mo -4.89 -2.69 0.04", "S -3.23 -3.78 1.54", "S -3.40 -3.66 -1.62", "S -4.87 -0.85 1.65", "S -4.80 -0.83 -1.47", "Mo -3.31 0.23 0.13", "S -1.67 -0.46 2.01", "S -1.70 -0.90 -1.34"]}, "run_times": ["relaxation with r²SCAN+rVV10 in our DFT code (3 atoms): 6 s on 8 vCPUs (AMD EPYC).", "starting structures, relaxed by the learned potential PET-MAD-S 1.6 (81 atoms): 45 s on 4 vCPUs (AMD EPYC).", "r²SCAN+rVV10 relaxations in our DFT code, with searches for lower electronic states, 14 runs (81 to 82 atoms): 112 to 484 s each on 16 vCPUs (AMD EPYC, Intel Xeon).", "a search for resting places and paths, by the learned potential PET-MAD-S 1.6 (82 atoms): 1,634 s on 8 vCPUs (AMD EPYC).", "r²SCAN+rVV10 climbing elastic band in our DFT code, with a search for lower electronic states at its top, 6 runs (82 atoms): 731 to 2,672 s each on 16 vCPUs (AMD EPYC).", "single points in our DFT code, with searches for lower electronic states, by r²SCAN+rVV10, rev-vdW-DF2, RPBE, 5 runs (1 to 82 atoms): 148 to 863 s each on 16 vCPUs (AMD EPYC, AMD EPYC 9755).", "HSE06+rVV10 single point in our DFT code, started from r²SCAN+rVV10's, with searches for lower electronic states, 4 runs (1 to 82 atoms): 21 to 78 s each on one H200.", "single points in our DFT code, with searches for lower electronic states, by r²SCAN+rVV10 (81 atoms): 268 s on 16 vCPUs (AMD EPYC).", "r²SCAN+rVV10 relaxation of the solid metal in our DFT code (1 atoms): 6 s on 8 vCPUs (AMD EPYC)."]}